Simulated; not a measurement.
{"formula": "Cs3CrCl7", "space_group": "P2_1/c", "property": "Bader charges", "method": {"name": "r²SCAN+U+rVV10 (U = 1 eV on Cr), with Bader's analysis of the density", "program": "our DFT code", "known_error": "In our tests on over 100 crystals, our DFT code's and VASP's mean charges of an element differed by 0.01 e in the median, and by about 0.3 e at most, in perchlorates, where our DFT code's match a calculation with all the electrons."}, "notes": ["Sites are numbered by element in the order of the structure's list, and are given only where an element's atoms differ by 0.05 e or more.", "A Bader charge is not an oxidation state: in a salt it's usually smaller, and in an alloy it also counts how the atoms share the space.", "Our own script averages the atoms' charges, and gives any maximum of the density on a bond between two like atoms of a non-metal or metalloid to those atoms.", "Electrons between the atoms, as in an electride, count as an atom's unless the density has a maximum there.", "The remaining notes are on the crystal's structure and ground state.", "r²SCAN+U+rVV10 can choose the wrong magnetic order, or give one to a crystal that really has none.", "With a U, an order of the d orbitals can distort a crystal far more than it really does."], "caution": "The crystal's structure or ground state is in some doubt; see the notes after the results.", "structure": {"cell": {"a": 7.116, "b": 10.45, "c": 9.062, "beta": 90.16}, "sites": [["Cs", "2a", 0, 0, 0], ["Cs", "4e", 0.4991, 0.1855, 0.6664], ["Cr", "2c", 0, 0, 0.5], ["Cl", "2b", 0.5, 0, 0], ["Cl", "4e", 0.0002, 0.6759, 0.8487], ["Cl", "4e", 0.2295, 0.593, 0.1461], ["Cl", "4e", 0.2314, 0.0926, 0.3552]], "relaxed_in": "r²SCAN+U+rVV10 (U = 1 eV on Cr)", "starting_structure": "a calculated one from the Alexandria database"}, "values": {"mean_charges_e": {"Cs": 0.88, "Cr": 1.75, "Cl": -0.63}, "charges_of_unlike_sites_e": {"Cl1": -0.73, "Cl2": -0.59, "Cl3": -0.61, "Cl4": -0.62}, "mean_basin_volumes_Å3": {"Cs": 37.2, "Cr": 8.4, "Cl": 30.8}}, "ground_state": {"method": "r²SCAN+U+rVV10", "program": "our DFT code", "energy_above_hull_meV_per_atom": 71, "magnetic_order": "ferromagnetic"}, "notes_on_the_results": {"notes": ["The remaining notes are on the crystal's structure and ground state.", "The crystal's structure is within 0.1 Å of space group Pbam.", "The crystal's relaxation began in space group P4/mbm with 22 atoms in the primitive cell, and didn't keep that symmetry.", "The ground state's Fermi level lies about 0.2 eV below a gap of about 2.4 eV, with 2 holes between them for every 22 atoms.", "The crystal comes out as a metal with its U, which suits insulators: a U favours moments, and an order of charges or orbitals that would open a gap can be missed."]}, "run_times": {"this_property": ["Our DFT code, r²SCAN+U+rVV10 single point with Bader charges (22 atoms, 192 k-points, spin-polarised): 4.6 min on 16 vCPUs (Intel Xeon)."]}}